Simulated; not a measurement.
{"formula": "La6BiS4", "space_group": "Cmcm", "property": "band gap", "method": {"name": "HSE06, without phonons or spin–orbit coupling", "program": "dft", "known_error": "In our tests HSE06 left no gap in two magnets that are measured to have one of about 1 eV or more."}, "notes": ["The calculation keeps the crystal's symmetry, so it could miss a gap that needs orbitals or charges to order, or atoms to pair."], "caution": "The crystal's structure or ground state is in some doubt; see the notes after the results.", "values": {"band_gap_eV": 0.0}, "structure": {"cell": {"a": 4.262, "b": 13.676, "c": 21.302}, "sites": [["La", "4a", 0, 0, 0], ["La", "4c", 0, 0.1576, 0.25], ["La", "8f", 0, 0.2693, 0.586], ["La", "8f", 0, 0.4596, 0.1568], ["Bi", "4c", 0, 0.8387, 0.25], ["S", "8f", 0, 0.0947, 0.1218], ["S", "8f", 0, 0.3611, 0.0376]], "relaxed_in": "r²SCAN+rVV10", "starting_structure": "a calculated one from the Alexandria database"}, "ground_state": {"method": "r²SCAN+rVV10", "program": "dft", "energy_above_hull_meV_per_atom": 45, "band_gap_eV": 0.0, "band_gap_with_spin_orbit_eV": 0.0, "magnetic_order": "antiferromagnetic"}, "notes_on_the_results": {"notes": ["The remaining notes are on the crystal's structure and ground state.", "Only some starts reach its moments, and DFT often gives such a metal moments that the real one lacks, so this one's may not be real."]}, "run_times": {"this_property": ["HSE06 single point with band energies (44 atoms, 4 k-points, bands at 13 k-points, spin-polarised): 5.0 min on 32 vCPUs (Intel Xeon)."]}}